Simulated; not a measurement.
{"step": "Ta(CH3)(NH3)Cl2* → Ta(CH3)Cl2* + NH3*", "face": "ε-TaN(10-11)", "about": "Part of a network of reactions for the thermal atomic layer deposition of TaN on itself. The slab was cut from the crystal at rev-vdW-DF2's lattice (a = 5.210, c = 2.913 Å), and is 9.2 Å thick, with its lowest 58% of atoms held and N outermost. In rev-vdW-DF2 it had the lowest surface energy of 12 endings with the film's own formula, of 4 low-index faces that aren't polar, each in its smallest cell. In rev-vdW-DF2's tests of this slab with Cl, CO and an adatom, a finer k-mesh than the energies' moved an energy of adsorption by up to 0.02 eV (0.7%), a wider cell (where the site was the same) by 0.006 eV (0.3%), and more held layers by 0.03 eV (1.1%), where the percentages are of those energies' mean size. Vibrations are taken on a rigid slab, so by the reduced mass the stretch of a bond to one of its N, other than H's, can be a quarter or more too low. The film is taken to be this form of the crystal, though it may grow in another, or be amorphous.", "method": "Plane-wave PAW DFT in our DFT code. rev-vdW-DF2 made the structures and vibrations, from starts that learned potentials proposed, and r²SCAN+rVV10, optB88-vdW and RPBE are single points on those structures. optB88-vdW is close kin to rev-vdW-DF2, so their agreement shows little, and RPBE has no dispersion, so it binds large fragments too weakly. A star marks what is adsorbed. Each fragment is alone in its cell on a clean face, where a film that grows is crowded and rough. Energies are electronic, with no zero-point energy unless they say so. The slab is Ta48N48, with its lowest 56 atoms held, in a cell of 1.12 nm² by 27.5 Å, with a dipole correction. Its k-mesh is 2×2 shifted for structures and 3×3 shifted for energies, which are extrapolated from a Gaussian smearing of 0.2 eV. Each energy had a search for lower electronic states. rev-vdW-DF2's also tested for a magnet, and the other methods have spin only where it found one. Wavenumbers are with the slab held still, so by the reduced mass the stretch of a bond to one of its atoms is too low, by up to about half where that atom is much the lighter. Reactants and products are each at their lowest found, and apart, from runs that aren't among those timed here. Atoms count as bonded within 1.22 times the sum of their covalent radii plus 0.1 Å, and hollows of different stacking aren't told apart.", "search": "The learned potential PET-MAD began 18 scans and 40 guesses with the bonds half made, and refined the lowest, which it also tried at 24 other places. Another learned potential climbed from 32 copies of the lowest tops. DFT tried 3 of the lowest paths, and a lower one may exist. Moves between sites and conformers are taken to be faster than the step. One calculator jumped between all these structures, which is the likely cause of any warning on its trajectory's energy.", "known_errors": ["Against 15 barriers of small molecules on Ru, Rh, Ir and NiAl, derived from measurements (three are those of functionals that match molecular beams, one of them RPBE), the mean absolute error was 0.41 eV (46% of the mean size) in rev-vdW-DF2, 0.50 (55%) in r²SCAN+rVV10, 0.35 (39%) in optB88-vdW and 0.16 (18%) in RPBE. On average rev-vdW-DF2 put the 7 from the gas 0.56 eV (77%) too low, the 5 splittings on the surface 0.29 eV (31%) too low and the 3 recombinations 0.28 eV (22%) too high. In rev-vdW-DF2, 29 differences between them of over 0.2 eV (0.87 on average) were 58% off, and 86% had the right sign. So rev-vdW-DF2 missed our pass mark (0.2 eV and 25%, with differences under 50% off and 85% right in sign). RPBE met it. Trends between faces are barely tested. No measured case had a halogen, a precursor or a large ligand, or was on Mo or a silicide.", "In all 26 whole reactions that were checked against tabulated enthalpies (of metal halides, carbonyls and RuO₄), all four methods put the way from the gaseous precursor to the film too far uphill, by a mean 1.6 to 1.9 eV a molecule (47% to 57% of the mean size). Their spread doesn't show this error, and how it's shared among the steps is unknown.", "A random 162 steps were searched again on PET-MAD alone, about three times as hard and from another seed. In rev-vdW-DF2 its top was over 0.1 eV lower (about 14% of a typical barrier) in 24, and that much higher in 11. Only 10 of the lower ones were converged saddles that lead to the products, and those were at most 0.5 eV lower.", "As a test of the program alone, VASP made r²SCAN+rVV10 single points on the same structures for 1099 steps of smaller fragments without spin. Its barriers differed from our DFT code's by a mean 0.004 eV (0.6% of their mean size), and by at most 0.03."], "outcome": "In DFT a rough band between a minimum of the reactants and one of the products showed no saddle above both, so the top is the highest minimum on it.", "top_above_the_reactants_eV": {"rev-vdW-DF2": 0.52, "r²SCAN+rVV10": 0.58, "optB88-vdW": 0.54, "RPBE": 0.56, "range": "0.06 eV, 11% of their mean size (0.06 eV without RPBE)"}, "reaction_energy_eV": {"rev-vdW-DF2": -0.54, "r²SCAN+rVV10": -0.61, "optB88-vdW": -0.59, "RPBE": -0.72, "range": "0.18 eV, 29% of their mean size (0.07 eV without RPBE)", "signs": "agree"}, "rates": {"about": "By transition-state theory, at kT/h over the highest in free energy of the top and the two sides, with no tunnelling, diffusion or count of equivalent paths. Where two fragments meet, a constant is per site, and is to be multiplied by both coverages. The adsorbate's atoms vibrate harmonically on a rigid slab, with imaginary modes and those under 50 cm⁻¹ raised to that, which understates the entropy of what is loosely bound.", "°C": [200, 300, 400], "forward": {"rev-vdW-DF2_zero_point_change_to_the_top_eV": -0.02, "rev-vdW-DF2_prefactor_over_the_top_at_300_°C_per_s": "2.2e+13", "log10_rate_constant_per_s": {"rev-vdW-DF2": [7.8, 8.9, 9.6], "r²SCAN+rVV10": [7.2, 8.3, 9.2], "optB88-vdW": [7.7, 8.7, 9.5], "RPBE": [7.5, 8.6, 9.4], "range": [0.6, 0.6, 0.4], "range_without_RPBE": [0.6, 0.6, 0.4]}}, "backward": {"rev-vdW-DF2_zero_point_change_to_the_top_eV": 0.01, "rev-vdW-DF2_prefactor_over_the_top_at_300_°C_per_s": "3.0e+12", "log10_rate_constant_per_s": {"rev-vdW-DF2": [0.9, 3.0, 4.5], "r²SCAN+rVV10": [-0.5, 1.8, 3.5], "optB88-vdW": [0.3, 2.5, 4.0], "RPBE": [-1.3, 1.1, 2.9], "range": [2.2, 1.9, 1.6], "range_without_RPBE": [1.4, 1.2, 1.0]}}}, "in_rev-vdW-DF2": {"apart": {"Ta(CH3)(NH3)Cl2*": "Ta to 2 N and 3 Ta; C to 1 Ta; H to 1 Ta; Cl to 2 Ta", "Ta(CH3)Cl2*": "Ta to 1 N and 3 Ta; C to 1 Ta; H to 1 Ta; Cl to 1 Ta", "NH3*": "N to 1 Ta"}, "along_the_path": {"before": {"eV_against_the_top_on_the_structures_mesh": -0.52, "parting_Ta1–N8_Å": 2.35, "bonded": "Ta to 2 N and 3 Ta; C to 1 Ta; H to 1 Ta; Cl to 2 Ta"}, "top": {"eV_against_the_top_on_the_structures_mesh": 0.0, "parting_Ta1–N8_Å": 3.2, "bonded": "Ta to 2 N and 4 Ta; C to 1 Ta; H to 1 Ta; Cl to 2 Ta; N to 1 Ta"}, "after": {"eV_against_the_top_on_the_structures_mesh": 0.0, "parting_Ta1–N8_Å": 3.2, "bonded": "Ta to 2 N and 4 Ta; C to 1 Ta; H to 1 Ta; Cl to 2 Ta; N to 1 Ta"}}, "at_the_top": {"bonds_to_the_slab_Å": {"Ta1–N(s)": [1.98, 2.08], "Ta1–Ta(s)": [2.89, 2.93, 2.96, 3.63], "C2–Ta(s)": [2.38], "H5–Ta(s)": [2.13], "Cl6–Ta(s)": [2.5, 2.7], "N8–Ta(s)": [2.45]}, "own_bonds_Å": {"Ta1–C2": 2.29, "Ta1–Cl6": 2.91, "Ta1–Cl7": 2.4}, "bader_charge_e": -0.11, "bader_charges_e": {"Ta1": 1.7, "C2": -0.56, "Cl6": -0.67, "Cl7": -0.64, "N8": -1.11}, "work_function_eV": {"clean": 4.28, "with_it": 4.19}, "d_band_centre_of_the_bonded_atoms_when_clean_eV": 0.92, "largest_move_of_a_slab_atom_Å": 0.2, "wavenumbers_cm-1": "49 74 87 114 124 130 138 154 162 164 177 251 256 312 325 420 448 525 541 582 694 1200 1246 1301 1401 1566 1594 2603 2923 2982 3247 3368 3425", "structure_Å": "Ta1 0.00 0.00 1.07; C2 2.15 -0.23 1.81; H3 1.90 -1.13 2.39; H4 2.45 0.56 2.52; H5 3.10 -0.60 1.31; Cl6 -2.57 1.37 1.16; Cl7 -0.44 0.23 3.42; N8 0.62 3.08 1.67; H9 1.60 2.92 1.94; H10 0.02 2.55 2.31; H11 0.40 4.06 1.84; Ta(s) -1.75 0.43 -1.24; Ta(s) 0.25 -2.21 -0.87; Ta(s) 0.26 3.12 -0.75; N(s) 0.32 1.05 -0.69; Ta(s) 2.42 0.34 -0.48; N(s) -1.28 -1.22 0.19; Ta(s) -3.00 3.17 -0.53"}}, "notes": ["Another path has a saddle in rev-vdW-DF2, at +0.37 eV from this top."], "run_times": ["a search for a fragment's poses with the learned potential PET-MAD (107 atoms): 876 s on 16 vCPUs (AMD EPYC).", "a search for a step's saddles with the learned potential PET-MAD (107 atoms): 1,071 s on 16 vCPUs (AMD EPYC).", "rev-vdW-DF2 search for a saddle and its ends in our DFT code, with the learned potential PET-MAD choosing the steps (107 atoms): 3,825 s on 16 vCPUs (AMD EPYC).", "rev-vdW-DF2 relaxation of a slab in our DFT code (96 atoms): 72 s on 16 vCPUs (AMD EPYC).", "rev-vdW-DF2 single point on a slab in our DFT code, with a search for lower electronic states, 3 runs (96 to 107 atoms): 88 to 1,026 s each on 16 vCPUs (AMD EPYC, Intel Xeon).", "r²SCAN+rVV10 single point on a slab in our DFT code, with a search for lower electronic states, 2 runs (96 to 107 atoms): 280 to 372 s each on 16 vCPUs (AMD EPYC).", "optB88-vdW single point on a slab in our DFT code, with a search for lower electronic states, 2 runs (96 to 107 atoms): 127 to 222 s each on 16 vCPUs (AMD EPYC, Intel Xeon).", "RPBE single point on a slab in our DFT code, with a search for lower electronic states, 2 runs (96 to 107 atoms): 103 to 642 s each on 16 vCPUs (Intel Xeon).", "searches for saddles and their ends with a learned potential, and not DFT (107 atoms): 46 s on one shared H100.", "rev-vdW-DF2 force constants of an adsorbate by finite differences in our DFT code, 2 runs (107 atoms): 1,267 to 1,836 s each on 16 vCPUs (Intel Xeon)."]}